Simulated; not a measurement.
{"formula": "CaYAgTe3", "space_group": "Pnma", "property": "band gap under pressure", "method": {"name": "r²SCAN+rVV10, from cells of slightly less and more volume with the shape and atoms relaxed, at 0 K", "program": "dft", "known_error": "In our tests of r²SCAN on nine mostly stiff crystals without moments, the gap's dE/d ln V was on average 1.0 eV from the measured one and its dE/dP 7 meV per GPa, though a soft crystal's error per GPa can be many times that."}, "notes": ["The slopes leave out spin–orbit coupling, which can change them.", "The remaining notes are on the crystal's structure and ground state.", "r²SCAN+rVV10 puts Cu's and Ag's filled d levels too high, so such a compound's gap is typically 0.6 to 1.1 eV too narrow, and can close.", "With spin–orbit coupling a gap in r²SCAN+rVV10 is usually too narrow, so it needn't be nearer the real one than the gap without."], "caution": "The crystal's structure or ground state is in some doubt; see the notes after the results.", "values": {"gap_slope_with_pressure_meV_per_GPa": -34.4, "gap_slope_with_log_volume_eV": 1.39, "least_direct_gap_slope_with_log_volume_eV": 1.39, "hydrostatic_bulk_modulus_GPa": 40.5}, "structure": {"cell": {"a": 14.267, "b": 4.287, "c": 11.607}, "sites": [["Ag", "4c", 0.0043, 0.25, 0.0838], ["Ca", "4c", 0.2826, 0.25, 0.554], ["Y", "4c", 0.4919, 0.25, 0.826], ["Te", "4c", 0.1257, 0.25, 0.8797], ["Te", "4c", 0.1482, 0.25, 0.2485], ["Te", "4c", 0.3848, 0.25, 0.0592]], "relaxed_in": "r²SCAN+rVV10", "starting_structure": "a calculated one from the Open Quantum Materials Database"}, "ground_state": {"method": "r²SCAN+rVV10", "program": "dft", "energy_above_hull_meV_per_atom": 1, "band_gap_eV": 1.1, "band_gap_with_spin_orbit_eV": 0.94, "magnetic_order": "none"}, "notes_on_the_results": {"notes": ["With 2% less and more volume (steps of 0.02 in ln V), and the shape and atoms relaxed, the pressure changes by +0.85 and −0.77 GPa, which is a bulk modulus of 40.5 GPa. Each 1% of volume changes a by 0.38%, b by 0.24% and c by 0.38%.", "The r²SCAN+rVV10 gap changes by −29 meV when squeezed and by +27 meV when stretched, so dE/d ln V is 1.39 eV and dE/dP is −34.4 meV per GPa.", "The gap stays direct, so the least direct gap has nearly the same slope.", "The remaining notes are on the crystal's structure and ground state.", "The ground state's band edges weren't searched for again with spin–orbit coupling, so its gap with that may be too wide."]}, "run_times": {"this_property": ["r²SCAN+rVV10 relaxation in a fixed cell, 6 runs (24 atoms, 56 k-points): from 28 s (1 step) to 2.9 min (5 steps) on 16 vCPUs (Intel Xeon), summing to 6.5 min.", "r²SCAN+rVV10 single point with band energies, 3 runs (24 atoms, 12 k-points, bands at 14 k-points): 16 to 22 s each on 16 vCPUs (Intel Xeon), summing to 59 s.", "Together these used 2.0 vCPU-hours."]}}